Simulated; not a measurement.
{"formula": "Hf6Ru5Ir", "space_group": "Immm", "property": "electric field gradients and quadrupole couplings", "method": {"name": "r²SCAN", "program": "dft", "known_error": "These runs use's own PAW data, which differ from the ground state's."}, "notes": ["The gradients are for atoms at rest. Vzz is the tensor's principal value of largest size. A coupling is the size of eQVzz/h, for the isotope's tabulated quadrupole moment Q (Stone, IAEA, INDC(NDS)-0833, 2021). A site's number counts its element's sites in the structure's order.", "Spin–orbit coupling is left out, which can move the gradients at and beside Hf and Ir. In our tests it moved some heavy elements' by next to nothing, and Bi's in Bi₂Se₃ by over half."], "caution": "Some of these results are doubtful; see the notes after them.", "structure": {"cell": {"a": 4.565, "b": 6.492, "c": 13.695}, "sites": [["Hf", "4g", 0, 0.2475, 0], ["Hf", "8l", 0, 0.2512, 0.3326], ["Ru", "2b", 0, 0.5, 0.5], ["Ru", "4i", 0, 0, 0.1668], ["Ru", "4j", 0.5, 0, 0.3339], ["Ir", "2c", 0.5, 0.5, 0]], "relaxed_in": "r²SCAN", "starting_structure": "a calculated one from the Alexandria database"}, "values": {"sites": {"Hf1": {"Vzz_1e21_V_per_m2": null}, "Hf2": {"Vzz_1e21_V_per_m2": null}, "Ru1": {"Vzz_1e21_V_per_m2": 3.59, "asymmetry": 0.13, "isotope": "101Ru", "quadrupole_coupling_size_MHz": 39.9, "highest_NQR_line_MHz": 11.9}, "Ru2": {"Vzz_1e21_V_per_m2": 0.12, "asymmetry": 0.76, "isotope": "101Ru", "quadrupole_coupling_size_MHz": 1.29, "highest_NQR_line_MHz": 0.354}, "Ru3": {"Vzz_1e21_V_per_m2": -1.43, "asymmetry": 0.09, "isotope": "101Ru", "quadrupole_coupling_size_MHz": 15.9, "highest_NQR_line_MHz": 4.76}, "Ir": {"Vzz_1e21_V_per_m2": 1.83, "asymmetry": 0.06, "Vzz_axis": "along b", "isotope": "191Ir", "quadrupole_coupling_size_MHz": 36.1, "highest_NQR_line_MHz": 18.1}}}, "ground_state": {"method": "r²SCAN", "program": "dft", "energy_above_hull_meV_per_atom": 16, "magnetic_order": "none"}, "notes_on_the_results": {"notes": ["In 10²¹ V/m², Vzz comes out as +0.94 (asymmetry 0.69) at Hf1 and −1.24 (asymmetry 0.56) at Hf2. That isn't given as a value, since it changes much with the k-points.", "At Ir, a coarser mesh of k-points changes the gradient by 9%.", "By Löwdin's projections in the DFT code, Ir's d orbitals hold 7.96 electrons, and dxy + dx²−y² − (dxz + dyz)/2 − dz² is −0.03, with z along the axis of Vzz. These counts move charge from anions to cations, so they compare only between sites with like neighbours, and to about 0.03 electron. A positive imbalance makes Vzz more positive, but uneven p orbitals, which aren't counted, often outweigh it.", "The gradient at Ir is less sure than the known error says.", "At Ru1, Ru2 and Ru3, a coarser mesh of k-points may change the gradient by up to a quarter, or by 0.04 × 10²¹ V/m² where it is small."]}, "run_times": {"this_property": ["r²SCAN single point with electric field gradients (12 atoms, 960 k-points): 3.7 min on 4 vCPUs (Intel Xeon).", "r²SCAN single point with electric field gradients on a coarser k-mesh as a check (12 atoms, 480 k-points): 33 s on 4 vCPUs (AMD EPYC).", "r²SCAN single point (12 atoms, 480 k-points): 27 s on 16 vCPUs (Intel Xeon).", "Together these used 24 vCPU-minutes."]}}